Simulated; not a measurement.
{"formula": "NaAg2SeCl8", "space_group": "P2/m", "property": "refractive index and optical absorption", "method": {"name": "r²SCAN+rVV10 by independent particles, moved to HSE06's gap, without excitons, local fields, phonons or spin–orbit coupling", "program": "dft", "known_error": "We have no test on magnets, and in our tests on 54 other crystals with direct gaps over 1.2 eV, it missed the refractive index measured below the gap by 3% on average."}, "notes": ["In a magnet one shift for all transitions is crude, and those within an ion's own shell, which colour many such crystals, are missing.", "The onsets share the error of HSE06's gap. We have no test on such magnets, and in our tests on 44 magnetic insulators of 3d metals HSE06 missed the measured gap by 0.7 eV on average.", "The remaining notes are on the crystal's structure and ground state.", "r²SCAN+rVV10 can choose the wrong magnetic order, or give one to a crystal that really has none."], "caution": "Some of these results are doubtful; see the notes after them.", "structure": {"cell": {"a": 5.971, "b": 7.687, "c": 6.324, "beta": 94.41}, "sites": [["Na", "1a", 0, 0, 0], ["Ag", "2l", 0.5, 0.2444, 0.5], ["Se", "1b", 0, 0.5, 0], ["Cl", "2m", 0.2517, 0, 0.3656], ["Cl", "2n", 0.2633, 0.5, 0.3358], ["Cl", "4o", 0.2258, 0.2802, 0.8509]], "relaxed_in": "r²SCAN+rVV10", "starting_structure": "a calculated one from the Alexandria database"}, "values": {"refractive_index_at_long_wavelengths": 3.47, "electronic_permittivity": 12.0, "refractive_index_at_589_nm": 2.14, "refractive_index_at_589_nm_by_polarisation": {"at 47° from c": 1.9, "along b": 2.22, "at 42° from a": 2.55}, "birefringence_at_long_wavelengths": 2.287, "birefringence_at_589_nm": 0.648, "abbe_number": null, "onset_of_direct_absorption_at_1_per_μm_eV": 0.49, "onset_above_band_gap_eV": 0.04, "onset_of_direct_absorption_at_10_per_μm_eV": 0.53, "direct_absorption_at_589_nm_per_μm": 17, "efficiency_of_an_ideal_solar_cell_0.5_μm_thick_by_direct_absorption_percent": 11.5}, "ground_state": {"method": "r²SCAN+rVV10", "program": "dft", "energy_above_hull_meV_per_atom": 64, "magnetic_order": "antiferromagnetic"}, "notes_on_the_results": {"notes": ["Every transition is moved up by 0.23 eV, which makes the least direct gap 0.49 eV, as in HSE06. The band gap in HSE06 is 0.45 eV, and without phonons nothing is absorbed between the two.", "The transition across r²SCAN+rVV10's least direct gap is weak: its Kane energy 2|p|²/m is 0.07 eV, as a mean over polarisations. The first transition at that point whose mean Kane energy is 1 eV or more lies 2.64 eV higher. But absorption is strong just above that gap, so the transition across the least direct gap doesn't describe the edge.", "Some polarisation reaches 1 per μm at 0.49 eV, and each has done so by 1.06 eV. But they don't all reach it at once until 1.32 eV.", "Up to 7 eV, the mean ε₂, smoothed by 0.1 eV, has peaks of 16 at 0.6 eV, 4.7 at 1.5 eV and 8.8 at 3.6 eV.", "Light of 589 nm lies above the direct gap, so the index there is the real part of a complex one, which we haven't tested and which can change fast with the wavelength. The mean index doesn't rise from 656 nm to 486, where it is 2.43 and 2.28, so it has no Abbe number.", "Sunlight (AM1.5G) offers 66.8 mA/cm² above the band gap of 0.45 eV, of which a film 500 nm thick on a mirror, with no reflection at its front, absorbs 61.9. With only the radiative loss of a perfect absorber with that gap, a film's efficiency would be 11.5%.", "Where absorption is strong near so narrow a direct gap, a small error in that gap changes the index greatly, even at long wavelengths. So the index, the permittivity and any birefringence may be far off.", "The remaining notes are on the crystal's structure and ground state.", "The crystal's strongest bonds, judged by their lengths, formed layers before its relaxation, and now form a three-dimensional network.", "In r²SCAN+rVV10, a gap as narrow as this crystal's is often half the real one, or less."]}, "run_times": {"this_property": ["HSE06 single point with band energies, 3 runs (24 atoms, 16 k-points, spin-polarised): from 99 s (bands at 15 k-points) to 1.9 min (bands at 14 k-points) on 32 vCPUs (Intel Xeon), summing to 5.3 min.", "PBEsol+U single point (24 atoms, 6 k-points, spin-polarised): 17 s on 4 vCPUs (Intel Xeon).", "HSE06 single point (24 atoms, 16 k-points, spin-polarised): 40 s on 32 vCPUs (Intel Xeon).", "r²SCAN+rVV10 single point with independent-particle optics (24 atoms, 192 k-points, 96-point k-mesh for the optics, 225 bands, k·p interpolation between the k-points, spin-polarised): 97 s on 16 vCPUs (AMD EPYC).", "r²SCAN+rVV10 single point with independent-particle optics (24 atoms, 192 k-points, 1 k-point for the optics, 30 empty bands, spin-polarised): 2.5 min on 16 vCPUs (Intel Xeon).", "Together these used 4.3 vCPU-hours."]}}